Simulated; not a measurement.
{"formula": "MgNi4In", "space_group": "F-43m", "property": "plasma frequency and Fermi velocity", "method": {"name": "r²SCAN", "program": "The DFT code and BoltzTraP2 26.3.1", "known_error": "In our tests on 28 metals, its plasma frequencies missed the measured ones by 13% in the median and were mostly too high, most of all in the magnets Fe and FeSn, at 1.7 and 2.6 times the measured."}, "notes": ["BoltzTraP2 interpolated the bands from 560 irreducible k-points. The sums over the Fermi surface are at 300 K, without spin–orbit coupling. The plasma frequency is Drude's, unscreened. All electrons are taken to have one mean free path λ, which isn't calculated. Correlations that make electrons heavier are left out."], "values": {"plasma_frequency_eV": 4.5, "rms_fermi_velocity_1e5_m_per_s": 3.5, "resistivity_times_mean_free_path_1e-16_ohm_m2": 8.91}, "structure": {"cell": {"a": 6.803}, "sites": [["Mg", "4a", 0, 0, 0], ["Ni", "16e", 0.625, 0.625, 0.625], ["In", "4c", 0.25, 0.25, 0.25]], "relaxed_in": "r²SCAN", "starting_structure": "a calculated one from the Alexandria database"}, "ground_state": {"method": "r²SCAN", "program": "dft", "energy_above_hull_meV_per_atom": 25, "magnetic_order": "none"}, "notes_on_the_results": {"notes": ["On their own k-mesh, these sums have 0.83 states per eV and atom at the Fermi level."]}, "run_times": {"this_property": ["r²SCAN single point with band energies, 6 runs (6 atoms, 8×8×8 k-mesh): from 9 s (bands at 45 k-points) to 25 s (bands at 320 k-points) on 4 vCPUs (AMD EPYC), summing to 1.9 min.", "r²SCAN single point with band energies (6 atoms, 8×8×8 k-mesh, bands at 560 k-points): 11 s on 16 vCPUs (AMD EPYC).", "BoltzTraP2, band interpolation and Boltzmann transport, 4 runs (6 atoms, 7 bands): from 5 s (45 irreducible k-points) to 10 s (560 irreducible k-points) on 4 vCPUs (AMD EPYC), summing to 28 s.", "Together these used 12 vCPU-minutes."]}}